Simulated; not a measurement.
{"material": "amorphous Si₅₉Al₂₇Y₁₄ oxynitride with 18% N", "family": "silicate, aluminate and oxynitride glasses", "design": {"Al": 27, "Mg": 0, "Sr": 0, "La": 0, "Y": 14, "Sc": 0, "Ta": 0, "Ti": 0, "nitrogen": 18}, "nominal_atomic_percent": {"Si": 22.29, "Al": 10.2, "Y": 5.29, "O": 51.02, "N": 11.2}, "method": "A learned potential (a NEP fitted to r²SCAN) cooled 16 melts of about 400 atoms from 3872 K at 7 K/ps in LAMMPS. Anions were kept from pairing in the melts, and any percentage of N in the name is of the anions. The densities and neighbours are the potential's, at 300 K, over the 16 that stayed amorphous. The mean coordination counts the anions around a cation, which lie within 2.4 Å of Al, 2.1 Å of Si and 3 Å of Y, or 0.1 Å more for nitrogen. The neighbours are counted in the same way. The rest are means over small cells, which the potential quenched faster. r²SCAN in the DFT code relaxed the atoms without spin, in a cell whose volume the potential had set, and HSE06 was run on the result. A gap lies between a cell's highest filled and lowest empty levels at Γ, so tail and defect states count. The formation energy is from the elements' crystals and O₂ and N₂ molecules, with no correction. The quench is many orders of magnitude faster than any real melt's, and the glass has no hydrogen or pores, so a deposited film may be denser or lighter. This composition may crystallise, unmix or lose nitrogen when it is really melted.", "check_against_measurements": {"summary": "This method's density was compared with 56 measurements on bulk silicate, aluminate and oxynitride glasses, of which 23 were new after the potential's last refit. It was 4% low on average and 11% low at worst, in the only glass with Ta, and a change between two glasses was off by 3.7% (root mean square). Only one glass had Ti, and every one with nitrogen also had Mg, Sr, Sc, Y or La. The number density is the same quantity over the known mean mass, so it has the same errors. No deposited film was compared, and nor was any gap, formation energy or coordination number.", "properties": {"density": {"bar": "met", "least_change_taken_as_resolved": "8%"}, "number density": {"bar": "met", "least_change_taken_as_resolved": "8%"}}}, "density_g_per_cm3": {"mean": 3.014, "standard_error": 0.015}, "atoms_per_nm3": {"mean": 77.419, "standard_error": 0.394}, "mean_coordination": {"mean": 4.416, "standard_error": 0.008}, "formation_energy_ev_per_atom": {"mean": -2.717, "standard_error": 0.013}, "r2scan_gap_ev": {"mean": 3.719, "standard_error": 0.135}, "hse06_gap_ev": {"mean": 4.698, "standard_error": 0.142}, "each_glass_density_g_per_cm3": [3.091, 3.01, 2.974, 3.005, 3.029, 3.06, 2.962, 3.116, 2.897, 3.061, 3.039, 3.051, 3.009, 3.041, 2.947, 2.936], "neighbours": {"Al": {"O": {"number": 3.502, "distance_angstrom": 1.806}, "N": {"number": 0.706, "distance_angstrom": 1.888}}, "Si": {"O": {"number": 2.911, "distance_angstrom": 1.643}, "N": {"number": 1.094, "distance_angstrom": 1.722}}, "Y": {"O": {"number": 5.726, "distance_angstrom": 2.399}, "N": {"number": 0.82, "distance_angstrom": 2.479}}}, "small_cells": {"asked": 6, "relaxed": 6, "with_hse06": 6, "whose_relaxation_ended_early": 0, "with_crystalline_order": 0}, "run_times": ["a learned potential's quench at 7 K/ps in LAMMPS, 4 melts to a run, 4 runs (400 to 402 atoms): 4,199 to 4,332 s each on 4 vCPUs (AMD EPYC).", "a learned potential's quench of 6 small cells in LAMMPS (82 atoms): 236 s on 4 vCPUs (AMD EPYC).", "r²SCAN relaxation, 6 runs (82 atoms): 40 to 73 s each on 16 vCPUs (AMD EPYC, Intel Xeon).", "r²SCAN single point, 6 runs (82 atoms): 6 to 14 s each on 16 vCPUs (AMD EPYC, Intel Xeon).", "HSE06 single point, 6 runs (82 atoms): 13 to 26 s each on 16 vCPUs (AMD EPYC, Intel Xeon)."]}